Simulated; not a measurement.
{"formula": "Sb2S3", "space_group": "Pnma", "property": "dielectric response", "method": {"name": "r²SCAN perturbation theory for the field, and r²SCAN+rVV10 finite displacements for the vibrations, at 0 K", "program": "our DFT code", "known_error": "In our tests against measurements, in r²SCAN, electronic permittivities of main-group and closed-shell compounds were typically 4% too high (65 crystals), and static ones over 40 were from 6 to 130% too high, the largest worst (8, mostly measured at room temperature)."}, "notes": ["In our tests on crystals that have gaps under 1.5 eV and no Pb or Bi, the electronic permittivity was up to 40% off.", "The indices and the reflectance, at normal incidence, hold well below the gap and above the vibrations, and the polarisability is by Clausius and Mossotti's relation. A single permittivity is a mean over directions, and the single index and the reflectance follow from the mean electronic permittivity. The principal indices are listed lowest first, and the birefringence is their spread.", "Tensors have x along a and y in the plane of a and b, and a Born tensor is that of the atom at its site's listed position, with a row for each direction of the field. An element's sites are numbered in the structure's order.", "The listed frequencies are harmonic, at Γ and transverse, with each degenerate set given once. Stability away from Γ wasn't calculated.", "The values leave out spin–orbit coupling.", "The remaining notes are on the crystal's structure and ground state.", "The gap in r²SCAN+rVV10 is typically 20 to 30% too narrow, by our tests."], "caution": "The crystal's structure or ground state is in some doubt; see the notes after the results.", "values": {"static_permittivity": 67.8, "electronic_permittivity": 11.2, "ionic_permittivity": 56.7, "refractive_index": 3.34, "principal_refractive_indices": [2.78, 3.484, 3.69], "birefringence": 0.909, "reflectance_below_the_gap": 0.291, "electronic_polarisability_Å3_per_formula_unit": 22.8, "static_permittivity_tensor": [[11.0, 0, 0], [0, 116, 0], [0, 0, 76.2]], "electronic_permittivity_tensor": [[7.73, 0, 0], [0, 13.6, 0], [0, 0, 12.1]], "born_charges_e": [{"site": "Sb1", "mean": 4.43, "tensor": [[1.88, 0, -0.04], [0, 5.19, 0], [1.42, 0, 6.21]]}, {"site": "Sb2", "mean": 4.48, "tensor": [[2.73, 0, 0.32], [0, 6.79, 0], [0.53, 0, 3.92]]}, {"site": "S1", "mean": -3.06, "tensor": [[-2.0, 0, 0.83], [0, -3.82, 0], [0.9, 0, -3.36]]}, {"site": "S2", "mean": -2.75, "tensor": [[-1.3, 0, -0.03], [0, -3.71, 0], [-1.2, 0, -3.24]]}, {"site": "S3", "mean": -3.1, "tensor": [[-1.31, 0, -0.32], [0, -4.45, 0], [-0.3, 0, -3.53]]}], "infrared_active_frequencies_cm-1": [32, 44, 48, 64, 68, 76, 84, 111, 125, 130, 208, 208, 210, 228, 247, 250, 267, 272, 306, 315, 331, 344], "permittivity_that_each_adds": [0.15, 6.48, 16.8, 0.09, 0.0, 0.3, 11.4, 16.8, 1.62, 0.01, 0.24, 1.11, 0.01, 0.64, 0.2, 0.29, 0.37, 0.02, 0.01, 0.0, 0.18, 0.01], "other_optical_frequencies_cm-1": [24, 38, 40, 47, 50, 52, 61, 62, 73, 90, 105, 116, 121, 121, 127, 158, 160, 189, 190, 193, 193, 202, 205, 208, 225, 237, 238, 257, 257, 285, 298, 302, 312, 315, 316], "highest_polar_longitudinal_frequency_cm-1": 345}, "measured": ["Measured: electronic permittivity 7.2 (in the basal plane, 320 K, infrared reflectance).", "Measured: refractive index 4.46 (stibnite, at 589.3 nm, 293 K).", "Measured: refractive index 4.49 (stibnite, single crystal, at 589 nm, smaller of two measured principal indices).", "Measured: size of the birefringence 0.75 (stibnite, single crystal, at 589 nm, difference of two measured principal indices).", "Measured: size of the birefringence 0.37 (stibnite, single crystal, at 431 nm, difference of two measured principal indices).", "Measured: static permittivity 15 (in the basal plane).", "Measured: static permittivity 180 (stibnite, along c, 298 K, at 1 kHz)."], "structure": {"cell": {"a": 11.479, "b": 3.842, "c": 11.214}, "sites": [["Sb", "4c", 0.0289, 0.25, 0.1732], ["Sb", "4c", 0.3526, 0.25, 0.965], ["S", "4c", 0.0496, 0.25, 0.6223], ["S", "4c", 0.2046, 0.25, 0.3091], ["S", "4c", 0.376, 0.25, 0.5608]], "relaxed_in": "r²SCAN+rVV10", "starting_structure": "a calculated one from the Materials Project"}, "ground_state": {"method": "r²SCAN+rVV10", "program": "our DFT code", "energy_above_hull_meV_per_atom": 0, "magnetic_order": "none"}, "notes_on_the_results": {"notes": ["Of the 56.7 that the ions add to the mean permittivity, 16.8 comes from the vibration at 48 cm⁻¹ (kinetic energy 90% Sb), 16.8 from that at 111 cm⁻¹ (72% S and 28% Sb) and 11.4 from that at 84 cm⁻¹ (62% Sb and 38% S). The lowest vibration that adds 0.1 or more is at 32 cm⁻¹ (73% Sb and 27% S), and adds 0.15. The polar vibrations' mean frequency, weighted by what each adds and taken over inverse squares, is 63 cm⁻¹.", "The lowest optical vibration's kinetic energy is 84% Sb and 16% S, and the highest one's 80% S and 20% Sb.", "The structure's symmetry forbids piezoelectricity.", "The remaining notes are on the crystal's structure and ground state.", "The crystal's relaxation began in space group Pmn2_1 with 20 atoms in the primitive cell, and ended within 0.03 Å of the higher symmetry of space group Pnma.", "Only estimates put some other structures of this formula higher, so one may still be lower. They rest partly on a stored DFT result in ABINIT's r²SCAN, shifted by a fit to the scale of our DFT code's r²SCAN+rVV10, and partly on a structure that a learned potential relaxed, and DFT didn't."]}, "run_times": {"this_property": ["Our DFT code, r²SCAN+rVV10 finite-difference Γ-point phonons with their ground state (20 atoms, 32 k-points): 9.4 min on 16 vCPUs (AMD EPYC).", "Our DFT code, r²SCAN DFPT permittivity and Born charges with their ground state (20 atoms, 32 k-points, 160-point k-mesh for the field's response in a reduced basis): 11 min on 16 vCPUs (AMD EPYC).", "Together these used 5.4 vCPU-hours."]}}